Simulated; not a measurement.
{"formula": "Cd3(BO3)2", "space_group": "Pnnm", "property": "lattice thermal conductivity", "of": {"temperature_K": 600}, "method": {"name": "the phonons' Boltzmann equation with three-phonon, four-phonon and isotope scattering, and wave-like tunnelling between branches, on forces from r²SCAN", "program": "The DFT code, phono3py 4.13 and FourPhonon 1.3, with our own scripts for the force constants", "known_error": "In our test of r²SCAN near 300 K on 7 crystals with such strongly damped phonons, it was typically a factor of 1.4 from the measured value, and mostly too low."}, "notes": ["The conductivity is a mean over directions, for the perfect lattice as it is at 0 K, whether or not that survives to this temperature.", "The force constants were fitted to the forces in 64 randomly displaced supercells, with Born charges found by perturbation theory with r²SCAN.", "The strongest bonds set the cubic forces' share, which says little of a loosely held atom.", "The carriers' medians are weighted by the heat that each mode carries, and that of the free path needn't be the product of the other two. These medians follow whichever modes still carry the heat, so more scattering can raise them.", "Branches are counted from the lowest at each wavevector.", "The phonons' mesh has 315 wavevectors, and a listed mode's share of the heat is that of all its equivalent wavevectors together. The modes nearest Γ also stand for the longer waves that the mesh misses, so their shares, and those of the lowest frequencies, depend on the mesh. The four-phonon rates are sampled at random, so the lifetime and share of a mode that is scattered mostly that way can be far off.", "Tunnelling between branches is in the conductivity, and is left out of the shares of the heat and of the medians.", "An element's sites are numbered in the order in which the structure lists them.", "Wavevectors q are in the reciprocal axes of the conventional cell.", "The remaining notes are on the crystal's structure and ground state.", "The gap of an oxide of Zn, Cd, In or tetravalent Sn in r²SCAN is often half the real one."], "caution": "Some of these results are doubtful; see the notes after them.", "structure": {"cell": {"a": 4.789, "b": 5.994, "c": 9.033}, "sites": [["Cd", "2a", 0, 0, 0], ["Cd", "4f", 0, 0.5, 0.1886], ["B", "4g", 0.4655, 0.2594, 0], ["O", "4g", 0.2576, 0.6803, 0], ["O", "8h", 0.1793, 0.7179, 0.3692]], "relaxed_in": "r²SCAN", "starting_structure": "a measured one from the Crystallography Open Database"}, "values": {"conductivity_W_per_m_K": 1.9, "conductivity_by_axis_W_per_m_K": {"a": 2.0, "b": 2.1, "c": 1.7}, "isotopically_pure_conductivity_W_per_m_K": 2.0, "conductivity_in_100_nm_grains_W_per_m_K": 1.6, "conductivity_by_axis_within_one_100_nm_grain_W_per_m_K": {"a": 1.7, "b": 1.7, "c": 1.4}, "frequency_below_which_heat_is_carried_in_100_nm_grains_cm-1": {"50%": 60, "90%": 270}, "percent_of_heat_by_the_lowest_three_branches_in_100_nm_grains": 54, "lattice_thermal_diffusivity_mm2_per_s": 0.63, "isochoric_heat_capacity_MJ_per_m3_K": 3.07, "heat_carriers": {"median_free_path_nm": 13, "median_speed_km_per_s": 2.4, "median_lifetime_ps": 4.8, "percent_of_heat_capacity_that_carries_half_the_heat": 0.45}, "frequency_below_which_heat_is_carried_cm-1": {"50%": 47, "90%": 217}, "percent_of_heat_by_frequency_cm-1": {"0 to 100": 77, "100 to 200": 13, "200 to 300": 4, "300 to 400": 2, "400 to 500": 0, "500 to 600": 0, "600 to 700": 0, "over 700": 5}, "percent_of_heat_by_branch": {"1": 16, "2": 21, "3": 26, "4": 7, "5": 3, "6": 2, "7 to 66": 26}, "modes_that_carry_the_most_heat": [{"branch": 3, "at": "q = (0, 1/7, 0)", "equivalent_wavevectors": 2, "frequency_cm-1": 44, "speed_km_per_s": 5.3, "lifetime_ps": 15, "percent_of_heat": 5.8}, {"branch": 3, "at": "q = (1/9, 0, 0)", "equivalent_wavevectors": 2, "frequency_cm-1": 46, "speed_km_per_s": 5.7, "lifetime_ps": 12, "percent_of_heat": 5.1}, {"branch": 3, "at": "q = (0, 0, 1/5)", "equivalent_wavevectors": 2, "frequency_cm-1": 42, "speed_km_per_s": 5.1, "lifetime_ps": 14, "percent_of_heat": 4.6}, {"branch": 2, "at": "q = (1/9, 1/7, 0)", "equivalent_wavevectors": 4, "frequency_cm-1": 31, "speed_km_per_s": 2.7, "lifetime_ps": 21, "percent_of_heat": 3.4}, {"branch": 2, "at": "q = (0, 0, 1/5)", "equivalent_wavevectors": 2, "frequency_cm-1": 21, "speed_km_per_s": 2.8, "lifetime_ps": 30, "percent_of_heat": 2.7}, {"branch": 2, "at": "q = (1/9, 0, 1/5)", "equivalent_wavevectors": 4, "frequency_cm-1": 31, "speed_km_per_s": 2.5, "lifetime_ps": 18, "percent_of_heat": 2.6}, {"branch": 3, "at": "q = (0, 1/7, 1/5)", "equivalent_wavevectors": 4, "frequency_cm-1": 54, "speed_km_per_s": 4.2, "lifetime_ps": 6.4, "percent_of_heat": 2.5}, {"branch": 1, "at": "q = (1/9, 1/7, 1/5)", "equivalent_wavevectors": 8, "frequency_cm-1": 34, "speed_km_per_s": 2.3, "lifetime_ps": 12, "percent_of_heat": 2.5}], "heat_capacity_weighted_anharmonic_linewidth_percent_of_frequency": 6.7, "cubic_forces_at_classical_thermal_displacements_percent_of_harmonic": 21, "four_phonon_percent_of_heat_carrying_phonons_scattering": 15, "tunnelling_percent_of_conductivity": 24}, "ground_state": {"method": "r²SCAN", "program": "dft", "energy_above_hull_meV_per_atom": 0, "magnetic_order": "none"}, "notes_on_the_results": {"notes": ["The conductivity would be 14% higher without four-phonon scattering, and unchanged in the relaxation-time approximation.", "Our own correction for the longest sound waves, which phono3py's mesh samples poorly, gives 14% of the conductivity.", "The grains' walls are taken to scatter every phonon. The conductivity in grains includes 0.46 W/(m K) of tunnelling, which was calculated again with the walls' scattering added to the modes' widths. The values by axis within one grain include tunnelling.", "Tunnelling isn't calculated again for the mean values without four-phonon scattering and with one isotope of each element, but is held at 0.46 W/(m K).", "By the fitted force constants, the lowest optical mode at Γ is 65 cm⁻¹, moving the atoms mostly along c, with 96% of its kinetic energy on Cd (86% on Cd1); and the lowest mode of the waves that double the cell, at q = (1/2, 1/2, 0), is 38 cm⁻¹, with 93% of its kinetic energy on Cd (72% on Cd1 and 21% on Cd2). Under 40 cm⁻¹ the fit can be off by tens of cm⁻¹, and can hide a weak instability. A mode can be low because its atoms are heavy, so these shares needn't show which atom is held most loosely.", "At 600 K its phonons are strongly damped. Heat then also shifts their frequencies, which is left out, and can change the value by a third or more.", "A separate calculation of its harmonic spectrum, by frozen waves, found no imaginary mode at its own wavevectors."]}, "run_times": {"this_property": ["Drawing of randomly displaced supercells: 2 s on 4 vCPUs (Intel Xeon).", "r²SCAN single point, 68 runs: from 6 s (110 atoms, 2 k-points) to 26 s (110 atoms, 6 k-points) on 16 vCPUs (AMD EPYC), summing to 15 min.", "r²SCAN DFPT permittivity and Born charges with their ground state (22 atoms, 72 k-points, further k-points of its own for the field's response): 31 s on 16 vCPUs (AMD EPYC).", "phono3py and FourPhonon, phonon Boltzmann transport with three-phonon scattering and randomly sampled four-phonon processes, after a fit of force constants to given forces (22 atoms, 315 three-phonon q-points): 3.8 min on 16 vCPUs (AMD EPYC).", "Together these used 5.1 vCPU-hours."]}}